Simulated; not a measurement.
{"guest": "H", "face": "hexagonal MoSi₂(10-11)", "about": "H in place of Mo, from the face inwards. That bears on whether it gathers at the face of a growing film of MoSi2, or is buried in it. The face was cut from the crystal with a = 4.61, c = 6.60 Å, with Si outermost.", "method": "Plane-wave PAW DFT in VASP 6.6.1, with its usual datasets at 450 eV. rev-vdW-DF2 made the structures, from the proposals of the learned potential PET-MAD. RPBE, BEEF-vdW and r²SCAN+rVV10 are single points on those, with all lengths scaled to each one's own lattice. The face is an ideal one, in a small cell with no other defect, and energies are electronic unless they say otherwise. The slab is Mo18Si40, 10.2 Å thick with its lowest 18 atoms held, in a cell of 0.71 nm² by 23.8 Å. Its k-mesh is 3×3 for structures and 4×4 shifted for energies, which are extrapolated from a Gaussian smearing of 0.2 eV, and have a dipole correction. The slab's runs have no spin, and each state was tested for a magnet from one start in rev-vdW-DF2. Against rev-vdW-DF2's, lengths are +0.5% in RPBE, +0.0% in BEEF-vdW, -0.5% in r²SCAN+rVV10. The guest is counted from ½ H2, in the gas, and the atom that it replaces from solid Mo, which needn't be in equilibrium with this compound.", "search": "One Mo atom was replaced in each of 4 of its planes. At each site, PET-MAD relaxed 32 starts up to 1.5 Å off the site, and DFT the lowest one or two that stayed within 2.4 Å of it and left the other atoms on theirs. Any structure in which whole planes of the film had slid was set aside, even if lower, since these values are for the unfaulted film. The guest may be lower between the atoms, on top of the face, or where a neighbour has filled the site, none of which is sought here, and nor is any barrier.", "known_errors": ["Our check against measurements, mostly quoted ones, had only lone atoms in pure metals, with no halogen and only two on a lattice site. It added the interstitials' zero-point energies. For the deepest H's energy against the enthalpy of solution in the bulk, in 14 cases (H), rev-vdW-DF2 was off by a mean 0.11 eV (24% of their mean size), and by 21% in the changes between them, which met our mark. The first figure is 42% in RPBE, 52% in BEEF-vdW and 23% in r²SCAN+rVV10. For the face's state against the deepest, beside the enthalpy of segregation, in 15 cases (C, S, Si and H), rev-vdW-DF2 was off by a mean 0.29 eV (23% of their mean size), and by 56% in the changes between them, which missed our mark. The first figure is 25% in RPBE, 25% in BEEF-vdW and 30% in r²SCAN+rVV10. Those on a lattice site were off by 0.70 eV (50%) and 0.75 eV (79%), against measurements that we had marked beforehand as weak.", "In random samples, the differences between a case's states and tops moved by a mean 0.01 eV (1% of their mean size) and at most 0.10 eV, in 174 cases, with two more k-points each way in rev-vdW-DF2. Lone atoms' formation energies then moved by a mean 0.01 eV (1% of their mean size) and at most 0.14 eV, in 171 cases. The Bader charges' grid wasn't tested.", "Our DFT code, a second code with its own datasets, differed on the energies between states and tops by a mean 0.02 eV (1% of their mean size) and at most 0.14 eV, in 122 cases, and in r²SCAN+rVV10 by a mean 0.02 eV (1% of their mean size) and at most 0.15 eV, in 122 cases. It didn't repeat the formation energies.", "On lattice sites, a larger slab moved those differences in rev-vdW-DF2 by a mean 0.11 eV (13% of their mean size) and at most 0.53 eV, in 18 cases, and the formation energies by a mean 0.09 eV (5% of their mean size) and at most 0.59 eV, in 20 cases.", "Between the atoms, a larger slab moved those differences in rev-vdW-DF2 by a mean 0.08 eV (4% of their mean size) and at most 0.37 eV, in 9 cases, and the formation energies by a mean 0.05 eV (4% of their mean size) and at most 0.20 eV, in 9 cases.", "With three times the starts, on the same potential, 1 of 119 states and 1 of 15 tops were new or over 0.05 eV lower."], "sites": [{"site_under_the_outermost_atoms_Å": 1.2, "the_guest_lies": "at the side of the vacancy, whose own cost these energies include", "formation_energy_eV": {"rev-vdW-DF2": 2.26, "RPBE": 2.32, "BEEF-vdW": 2.38, "r²SCAN+rVV10": 2.38, "range": "0.12 eV, 5% of their mean size", "signs": "agree"}, "energy_over_that_at_4.6_Å_eV": {"rev-vdW-DF2": -1.17, "RPBE": -1.23, "BEEF-vdW": -1.4, "r²SCAN+rVV10": -1.34, "range": "0.23 eV, 18% of their mean size", "signs": "agree"}, "in_rev-vdW-DF2": {"move_off_the_site_Å": 2.24, "height_over_the_clean_face's_outermost_atoms_Å": 0.65, "nearest_neighbours_Å": {"Si": [1.52]}, "bader_charge_e": -0.58, "largest_move_of_a_film_atom_Å": 0.96, "it_and_its_neighbours_Å": "H 0.00 0.00 0.65; Si -1.07 0.91 0.06"}}, {"site_under_the_outermost_atoms_Å": 1.7, "the_guest_lies": "at the side of the vacancy, whose own cost these energies include", "formation_energy_eV": {"rev-vdW-DF2": 2.36, "RPBE": 2.54, "BEEF-vdW": 2.7, "r²SCAN+rVV10": 2.6, "range": "0.34 eV, 13% of their mean size", "signs": "agree"}, "energy_over_that_at_4.6_Å_eV": {"rev-vdW-DF2": -1.08, "RPBE": -1.0, "BEEF-vdW": -1.08, "r²SCAN+rVV10": -1.12, "range": "0.12 eV, 11% of their mean size", "signs": "agree"}, "in_rev-vdW-DF2": {"move_off_the_site_Å": 1.98, "height_over_the_clean_face's_outermost_atoms_Å": -0.73, "nearest_neighbours_Å": {"Mo": [1.8], "Si": [1.87]}, "bader_charge_e": -0.36, "largest_move_of_a_film_atom_Å": 0.28, "it_and_its_neighbours_Å": "H 0.00 0.00 -0.73; Mo -1.53 0.82 -1.20; Si -0.16 -1.13 -2.20"}}, {"site_under_the_outermost_atoms_Å": 2.4, "the_guest_lies": "at the side of the vacancy, whose own cost these energies include", "formation_energy_eV": {"rev-vdW-DF2": 2.95, "RPBE": 3.07, "BEEF-vdW": 3.31, "r²SCAN+rVV10": 3.19, "range": "0.36 eV, 12% of their mean size", "signs": "agree"}, "energy_over_that_at_4.6_Å_eV": {"rev-vdW-DF2": -0.49, "RPBE": -0.48, "BEEF-vdW": -0.47, "r²SCAN+rVV10": -0.53, "range": "0.06 eV, 12% of their mean size", "signs": "agree"}, "in_rev-vdW-DF2": {"move_off_the_site_Å": 1.52, "height_over_the_clean_face's_outermost_atoms_Å": -1.55, "nearest_neighbours_Å": {"Mo": [1.74], "Si": [1.96, 1.96]}, "bader_charge_e": -0.33, "largest_move_of_a_film_atom_Å": 0.29, "it_and_its_neighbours_Å": "H 0.00 0.00 -1.55; Mo 1.56 -0.71 -1.22; Si 0.31 1.33 -0.14; Si -0.83 -1.65 -0.88"}}, {"site_under_the_outermost_atoms_Å": 4.6, "the_guest_lies": "at the side of the vacancy, whose own cost these energies include", "formation_energy_eV": {"rev-vdW-DF2": 3.44, "RPBE": 3.54, "BEEF-vdW": 3.78, "r²SCAN+rVV10": 3.72, "range": "0.34 eV, 9% of their mean size", "signs": "agree"}, "in_rev-vdW-DF2": {"move_off_the_site_Å": 1.37, "height_over_the_clean_face's_outermost_atoms_Å": -3.54, "nearest_neighbours_Å": {"Si": [1.71, 1.73]}, "bader_charge_e": -0.62, "largest_move_of_a_film_atom_Å": 0.15, "it_and_its_neighbours_Å": "H 0.00 0.00 -3.54; Si 0.44 -1.65 -3.40; Si -0.86 0.38 -2.09"}}], "doubts": ["Some of these results are doubtful; see the notes after them."], "notes_on_the_results": {"doubts": ["The state at 1.2 Å isn't the lowest that was found. A structure with the guest over 2.4 Å from the site lies 0.39 eV lower, in rev-vdW-DF2 on the structures' mesh, and such structures weren't sought for themselves.", "The state at 1.7 Å isn't the lowest that was found. A structure with the guest over 2.4 Å from the site lies 0.27 eV lower, in rev-vdW-DF2 on the structures' mesh, and such structures weren't sought for themselves."]}, "run_times": ["rev-vdW-DF2 single points on a crystal at several volumes in VASP, 2 runs (1 to 9 atoms): 353 to 502 s each on 16 vCPUs (AMD EPYC, Intel Xeon).", "RPBE single points on a crystal at several volumes in VASP, 2 runs (1 to 9 atoms): 25 to 166 s each on 16 vCPUs (AMD EPYC, Intel Xeon).", "BEEF-vdW single points on a crystal at several volumes in VASP, 2 runs (1 to 9 atoms): 420 to 733 s each on 16 vCPUs (AMD EPYC).", "r²SCAN+rVV10 single points on a crystal at several volumes in VASP, 2 runs (1 to 9 atoms): 94 to 584 s each on 16 vCPUs (AMD EPYC).", "a search with the learned potential PET-MAD, 5 runs (58 atoms): 49 to 86 s each on 16 vCPUs (AMD EPYC, Intel Xeon).", "rev-vdW-DF2 relaxation of a slab in VASP, with the learned potential PET-MAD choosing the steps, 12 runs (58 atoms): 481 to 838 s each on 16 vCPUs (AMD EPYC, Intel Xeon).", "rev-vdW-DF2 single point on a slab in VASP, with Bader's charges by critic2, 7 runs (58 atoms): 387 to 517 s each on 16 vCPUs (AMD EPYC, Intel Xeon).", "RPBE, BEEF-vdW and r²SCAN+rVV10 single points on a slab in VASP, 5 runs (58 atoms): 1,340 to 2,894 s each on 16 vCPUs (AMD EPYC).", "rev-vdW-DF2 test for spin in VASP, 5 runs (58 atoms): 834 to 1,344 s each on 16 vCPUs (AMD EPYC, Intel Xeon).", "rev-vdW-DF2 relaxation of a molecule, and its single points in four functionals, in VASP (2 atoms): 132 s on 16 vCPUs (AMD EPYC)."]}